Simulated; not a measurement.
{"formula": "Ba4Y2Cu5FeO14", "space_group": "Cmmm", "property": "altermagnetism and spin splitting", "method": {"name": "r²SCAN+U (U = 3 eV on Cu and 2.5 eV on Fe)", "program": "dft", "known_error": "Its classing of a given order agreed with a second analysis for all 137 antiferromagnets in our tests, so it is as sure as the calculated order and structure."}, "notes": ["The remaining notes are on the crystal's structure and ground state.", "r²SCAN+U can choose the wrong magnetic order, or give one to a crystal that really has none."], "caution": "The crystal's structure or ground state is in some doubt; see the notes after the results.", "structure": {"cell": {"a": 7.733, "b": 23.453, "c": 3.841}, "sites": [["Ba", "8p", 0.2486, 0.4067, 0], ["Y", "4e", 0.25, 0.25, 0], ["Cu", "2c", 0.5, 0, 0.5], ["Cu", "4j", 0, 0.1792, 0.5], ["Cu", "4j", 0, 0.3213, 0.5], ["Fe", "2d", 0, 0, 0.5], ["O", "4h", 0.2482, 0, 0.5], ["O", "4i", 0, 0.1893, 0], ["O", "4i", 0, 0.3108, 0], ["O", "4j", 0, 0.0778, 0.5], ["O", "4j", 0, 0.4209, 0.5], ["O", "8q", 0.25, 0.1894, 0.5]], "relaxed_in": "r²SCAN+U (U = 3 eV on Cu and 2.5 eV on Fe)", "starting_structure": "a calculated one from the Alexandria database"}, "values": {"is_altermagnet": false, "largest_spin_moment_within_a_sphere_μB": 2.67}, "ground_state": {"method": "r²SCAN+U", "program": "dft", "energy_above_hull_meV_per_atom": 31, "magnetic_order": "antiferromagnetic"}, "notes_on_the_results": {"notes": ["In the calculated order, spins are opposed in all of the Cu2–Cu3 pairs at 3.33 Å and in all of the Cu1–Cu1 pairs at 3.84 Å. An element's sites are numbered as they come in the structure. The real crystal's pattern can be another.", "It isn't an altermagnet, since a translation takes one spin's atoms to the other's, which makes the two spins' bands the same at every k-point. None of the orders that were searched is one.", "The remaining notes are on the crystal's structure and ground state.", "The crystal comes out as a metal with its U, which suits insulators: a U favours moments, and an order of charges or orbitals that would open a gap can be missed."]}}